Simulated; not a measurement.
{"formula": "BiPO4", "space_group": "P2_1/m", "property": "phonon spectrum", "method": {"name": "harmonic phonons by finite displacements in r²SCAN", "program": "The DFT code for the forces and phonopy 4.13 for the interpolation, with our own scripts for the force constants and sums", "known_error": "In our tests of r²SCAN on insulators without moments, the highest optical frequency at Γ, without any longitudinal shift, was typically 1.3% from the measured one (91 crystals) and the entropy at 298 K 1.2% (62), with nine in ten within about 6 and 4%, but one soft polar mode was 30% too low."}, "notes": ["The force constants are from frozen waves at 12 distinct wavevectors, on a superlattice that is at least 12 Å across.", "The LO–TO splitting is from Born charges and ε∞ found by perturbation theory with r²SCAN.", "The optical frequencies at Γ are without the shift of the longitudinal modes.", "The sums over the modes are given whether or not the crystal survives to each temperature, and leave out anharmonicity and thermal expansion.", "An instability between the calculated wavevectors could be missed, as could a weak one to a uniform strain.", "The Debye temperature is that of a Debye spectrum with the same mean frequency, and can lie far from the usual one, which rests on the sound waves.", "The dispersion's lines are in the reciprocal axes of the conventional cell, and run from Γ up to the wave that doubles the primitive cell. A point with * is interpolated, which is least sure for the lowest branches, and can make a real mode imaginary. At ζ = 0 the longitudinal modes have their shift for that direction.", "Wavevectors q are in the reciprocal axes of the conventional cell.", "The vibrations are calculated without spin–orbit coupling, which can shift them with such heavy atoms.", "The remaining notes are on the crystal's structure and ground state.", "With spin–orbit coupling a gap in r²SCAN is usually too narrow, so it needn't be nearer the real one than the gap without."], "caution": "The crystal's structure or ground state is in some doubt; see the notes after the results.", "values": {"has_imaginary_modes": false, "highest_frequency_cm-1": 1164, "optical_frequencies_at_gamma_cm-1": [51, 70, 96, 103, 133, 142, 145, 157, 163, 175, 176, 205, 230, 233, 236, 334, 345, 478, 484, 507, 537, 537, 551, 603, 604, 957, 957, 965, 980, 989, 999, 1050, 1065], "highest_longitudinal_frequency_at_gamma_cm-1": 1164, "frequencies_at_zone_boundary_cm-1": {"q = (0, 1/2, 0)": [33, 33, 54, 54, 95, 95, 136, 136, 147, 147, 169, 169, 199, 199, 230, 230, 263, 263, 340, 340, 482, 482, 536, 536, 537, 537, 604, 604, 960, 960, 988, 988, 1026, 1026, 1074, 1074], "q = (1/2, 0, 0)": [50, 62, 74, 82, 104, 116, 121, 124, 126, 139, 163, 164, 205, 243, 244, 256, 286, 294, 333, 362, 446, 450, 518, 532, 534, 537, 625, 635, 963, 964, 965, 973, 996, 1009, 1060, 1145], "q = (1/2, 0, 1/2)": [53, 61, 67, 76, 83, 86, 97, 115, 126, 148, 172, 173, 181, 195, 222, 234, 274, 276, 345, 375, 470, 491, 512, 541, 542, 558, 613, 616, 962, 964, 968, 973, 995, 1012, 1055, 1091], "q = (0, 0, 1/2)": [54, 67, 75, 85, 91, 110, 136, 137, 142, 150, 159, 168, 171, 230, 238, 261, 320, 328, 346, 353, 437, 459, 514, 531, 532, 540, 632, 639, 965, 966, 968, 971, 1002, 1015, 1041, 1143], "q = (1/2, 1/2, 0)": [62, 62, 72, 72, 109, 109, 136, 136, 152, 152, 187, 187, 233, 233, 260, 260, 289, 289, 352, 352, 448, 448, 521, 521, 537, 537, 628, 628, 960, 960, 988, 988, 1006, 1006, 1097, 1097], "q = (1/2, 1/2, 1/2)": [63, 63, 77, 77, 97, 97, 111, 111, 152, 152, 174, 174, 208, 208, 248, 248, 275, 275, 362, 362, 480, 480, 525, 525, 551, 551, 614, 614, 962, 962, 983, 983, 1033, 1033, 1048, 1048], "q = (0, 1/2, 1/2)": [70, 70, 73, 73, 120, 120, 141, 141, 153, 153, 172, 172, 232, 232, 247, 247, 327, 327, 352, 352, 443, 443, 530, 530, 531, 531, 633, 633, 962, 962, 989, 989, 1017, 1017, 1081, 1081]}, "dispersion_cm-1": {"(ζ, 0, 0)": {"ζ = 0": [0, 0, 0, 51, 70, 96, 103, 133, 142, 157, 160, 175, 176, 183, 205, 230, 236, 297, 334, 345, 478, 487, 507, 537, 545, 551, 603, 632, 957, 960, 965, 980, 989, 1022, 1050, 1144], "ζ = 1/4*": [34, 41, 62, 84, 87, 92, 110, 125, 137, 148, 161, 168, 205, 210, 218, 248, 264, 291, 332, 355, 465, 466, 511, 532, 542, 546, 615, 636, 959, 963, 964, 978, 994, 1016, 1053, 1142], "ζ = 1/2": [50, 62, 74, 82, 104, 116, 121, 124, 126, 139, 163, 164, 205, 243, 244, 256, 286, 294, 333, 362, 446, 450, 518, 532, 534, 537, 625, 635, 963, 964, 965, 973, 996, 1009, 1060, 1145]}, "(0, ζ, 0)": {"ζ = 0": [0, 0, 0, 51, 70, 96, 133, 142, 145, 157, 163, 172, 175, 203, 230, 233, 236, 274, 335, 345, 478, 484, 517, 537, 537, 551, 603, 604, 957, 965, 980, 989, 999, 1050, 1065, 1082], "ζ = 1/4*": [17, 31, 42, 65, 67, 99, 133, 141, 145, 156, 160, 177, 184, 203, 227, 231, 250, 270, 336, 344, 479, 484, 523, 537, 537, 548, 603, 604, 956, 964, 986, 989, 1007, 1043, 1067, 1080], "ζ = 1/2": [33, 33, 54, 54, 95, 95, 136, 136, 147, 147, 169, 169, 199, 199, 230, 230, 263, 263, 340, 340, 482, 482, 536, 536, 537, 537, 604, 604, 960, 960, 988, 988, 1026, 1026, 1074, 1074]}, "(0, 0, ζ)": {"ζ = 0": [0, 0, 0, 51, 70, 96, 103, 133, 142, 157, 162, 175, 176, 205, 223, 230, 236, 312, 334, 345, 478, 488, 507, 537, 540, 551, 603, 639, 957, 960, 965, 980, 989, 1016, 1050, 1148], "ζ = 1/4*": [37, 45, 64, 82, 90, 109, 119, 124, 141, 144, 161, 172, 189, 205, 234, 249, 276, 317, 340, 350, 459, 475, 510, 533, 534, 547, 617, 642, 960, 963, 970, 977, 991, 1017, 1046, 1145], "ζ = 1/2": [54, 67, 75, 85, 91, 110, 136, 137, 142, 150, 159, 168, 171, 230, 238, 261, 320, 328, 346, 353, 437, 459, 514, 531, 532, 540, 632, 639, 965, 966, 968, 971, 1002, 1015, 1041, 1143]}}, "density_of_states": {"bin_width_cm-1": 100, "percent_of_modes": [14, 22, 13, 7, 6, 11, 6, 0, 0, 12, 8, 2]}, "mean_frequency_cm-1": 442, "mean_frequency_by_element_cm-1": {"Bi": 100, "P": 633, "O": 480}, "debye_temperature_of_the_mean_frequency_K": 848, "widest_gap_cm-1": 300, "branch_groups": [{"branches": 20, "range_cm-1": [0, 375], "kinetic_energy_percent": {"O": 61, "Bi": 30}}, {"branches": 2, "range_cm-1": [437, 491], "kinetic_energy_percent": {"O": 97}}, {"branches": 4, "range_cm-1": [507, 558], "kinetic_energy_percent": {"O": 75, "P": 24}}, {"branches": 2, "range_cm-1": [601, 655], "kinetic_energy_percent": {"O": 72, "P": 27}}, {"branches": 8, "range_cm-1": [955, 1164], "kinetic_energy_percent": {"O": 69, "P": 31}}], "zero_point_energy_meV_per_atom": 82.2, "vibrational_free_energy_meV_per_atom": {"50 K": 82, "100 K": 80, "200 K": 68, "298 K": 51, "600 K": -37, "1000 K": -206}, "vibrational_entropy_J_per_K_mol_atoms": {"50 K": 2.2, "100 K": 6.6, "200 K": 14.4, "298 K": 20.6, "600 K": 34.4, "1000 K": 46.1}, "isochoric_heat_capacity_J_per_K_mol_atoms": {"50 K": 4.2, "100 K": 8.7, "200 K": 13.9, "298 K": 17.2, "600 K": 21.9, "1000 K": 23.7}, "isochoric_specific_heat_at_298_K_J_per_g_K": 0.339, "mean_on_site_force_constant_N_per_m": {"Bi": 183, "P": 970, "O": 315}, "rms_displacement_along_one_axis_at_298_K_Å": {"Bi": 0.085, "P": 0.076, "O": 0.107}, "rms_displacement_along_one_axis_at_0_K_Å": {"Bi": 0.032, "P": 0.04, "O": 0.062}, "rms_displacement_by_axis_at_298_K_Å": {"Bi": {"a": 0.085, "b": 0.085, "c": 0.086}, "P": {"a": 0.08, "b": 0.075, "c": 0.075}, "O": {"a": 0.11, "b": 0.113, "c": 0.102}}}, "measured": ["Measured on BiPO4 (P21/c): highest zone-centre phonon 1076 cm⁻¹ (FTIR of powder).", "Measured on BiPO4 (monoclinic, P21/c): standard entropy 123 J/(mol K)."], "structure": {"cell": {"a": 4.729, "b": 7.105, "c": 4.883, "beta": 96.7}, "sites": [["Bi", "2e", 0.1627, 0.25, 0.1398], ["P", "2e", 0.6933, 0.25, 0.6259], ["O", "2e", 0.3675, 0.25, 0.605], ["O", "2e", 0.7639, 0.25, 0.324], ["O", "4f", 0.1741, 0.5801, 0.2094]], "relaxed_in": "r²SCAN", "starting_structure": "a calculated one from the Materials Project"}, "ground_state": {"method": "r²SCAN", "program": "dft", "energy_above_hull_meV_per_atom": 0, "magnetic_order": "none"}, "notes_on_the_results": {"notes": ["The zone's boundary is listed only where a wave doubles the cell. The softest mode there has 69% of its kinetic energy on Bi, 21% on O and 10% on P.", "The remaining notes are on the crystal's structure and ground state.", "The crystal's relaxation moved far from the starting structure.", "Without spin–orbit coupling, a wide gap in r²SCAN of an oxide of Bi is typically within about 10% of the measured edge of absorption."]}, "run_times": {"this_property": ["r²SCAN single point, 92 runs: from 13 s (12 atoms, 64 k-points) to 37 s (24 atoms, 32 k-points) on 4 vCPUs (AMD EPYC), summing to 36 min.", "r²SCAN single point, 40 runs (48 atoms, 16 k-points): 16 to 55 s each on 16 vCPUs, summing to 18 min.", "r²SCAN DFPT permittivity and Born charges with their ground state (12 atoms, 60 k-points, further k-points of its own for the field's response): 11 s on 16 vCPUs (AMD EPYC).", "phonopy, phonon spectrum and thermal properties from given force constants (12 atoms): 3 s on 4 vCPUs (AMD EPYC).", "phonopy, phonon density of states from given force constants (12 atoms): 2 s on 4 vCPUs (AMD EPYC).", "phonopy, phonon dispersion from given force constants (12 atoms): 1 s on 4 vCPUs (AMD EPYC).", "Together these used 7.2 vCPU-hours."]}}